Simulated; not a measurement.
{"formula": "Al4C3", "space_group": "R-3m", "property": "point defect", "of": {"defect": "Ni on Al's site", "site": ["Al", "6c", 0, 0, 0.2935]}, "method": {"name": "r²SCAN supercell at one k-point, searched from several starting structures in PBEsol, corrected for its size, and set against HSE06's band edges", "program": "VASP 6.6.1, with our DFT code for the band edges and the permittivity, and pydefect 0.10.1 for the correction", "known_error": "Twenty-nine levels of Ti to Cu, nearly all in tetrahedral semiconductors, were 0.2 eV from measured ones on average, but both in gaps of over 3.5 eV were 0.8 too high; formation energies were 0.5 eV off for Schottky and Frenkel pairs, nearly all in halides, and a like calculation of neutral oxygen vacancies was 0.8 eV off."}, "notes": ["Aligned by the mean electrostatic potential, HSE06's valence-band top lies 0.50 eV below r²SCAN's, and its conduction-band bottom 0.04 eV below r²SCAN's, whose gap is 1.70 eV with the supercell's settings. Unless it is said below, a deep level stays put while those edges move, so its depth changes by that edge's shift.", "The remaining notes are on the crystal's structure and ground state.", "The gap in r²SCAN is typically 20 to 30% too narrow, by our tests."], "caution": "Some of these results are doubtful; see the notes after them.", "values": {"host_band_gap_eV": 2.16, "stable_charges": [0, -1, -2, -3], "transition_levels": [{"charges": "0/-1", "above_valence_band_eV": 0.68, "below_conduction_band_eV": 1.48}, {"charges": "-1/-2", "above_valence_band_eV": 1.45, "below_conduction_band_eV": 0.7}, {"charges": "-2/-3", "above_valence_band_eV": 2.14, "below_conduction_band_eV": 0.02}], "formation_energy_with_fermi_level_at_valence_band_top_eV": {"0": 3.5, "-1": 4.18, "-2": 5.63, "-3": 7.77}, "formation_energy_with_fermi_level_in_mid_gap_eV": 3.1, "growth_for_these_energies": {"favours_the_defect": "most", "chemical_potentials_from_elements_at_0_K_eV": {"Ni": -1.02, "Al": -0.39}, "in_equilibrium_with": ["elemental C", "solid Ni₂Al₃ from the Materials Project"]}, "unpaired_electrons": {"0": 3, "-1": 2, "-2": 1, "-3": 0}, "capture_of_a_carrier": {"charge_before": -2, "captures": "hole", "zero_phonon_line_eV": 1.45, "relaxation_energy_eV": 0.5, "mean_phonon_energy_meV": 45, "huang_rhys_factor": 11.2, "classical_barrier_to_nonradiative_capture_eV": 0.45, "emission_peak_if_radiative_eV": 0.95, "emission_width_at_300_K_eV": 0.42}}, "structure": {"cell": {"a": 3.337, "c": 24.948}, "sites": [["Al", "6c", 0, 0, 0.1301], ["Al", "6c", 0, 0, 0.2935], ["C", "3a", 0, 0, 0], ["C", "6c", 0, 0, 0.2168]], "relaxed_in": "r²SCAN", "starting_structure": "a measured one from the Crystallography Open Database"}, "ground_state": {"method": "r²SCAN", "program": "our DFT code", "energy_above_hull_meV_per_atom": 0, "magnetic_order": "none"}, "notes_on_the_results": {"notes": ["Charges from +1 to −3 were calculated, in a supercell of 63 atoms whose images lie 9.8 Å apart. There, at one k-point, VASP relaxed 23 defect structures with PBEsol, and then, with r²SCAN, the best at each charge that the defect held. A relaxation stops, often at its first step in the second functional, once it is predicted to gain under 4 meV more in the first or 8 meV in the second, and that gain is counted. One that runs out of steps may have up to 50 meV left. The size correction (after Kumagai and Oba) uses a static permittivity of 15.3 to 17.1 by axis. Of two sites it is on the one that is lowest at a charge of −1, by 1.11 eV in PBEsol. Its other charges were started only there, and on another site its levels may differ.", "At a charge of −1, with two unpaired electrons and 76% of the atoms' spin on one Ni, it has 4 C at 1.91 to 2.32 Å, where Al had 4 C at 1.91 to 2.17 Å. At a charge of −2, with one unpaired electron and 84% of the atoms' spin on one Ni, it has 3 C at 1.98 to 2.16 Å, where Al had 4 C at 1.91 to 2.17 Å, and lies 0.3 Å off the site. At a charge of 0, with three unpaired electrons and 60% of the atoms' spin on one Ni, it has 4 C at 1.89 to 2.25 Å, where Al had 4 C at 1.91 to 2.17 Å. At a charge of −3, it has 4 C at 2.22 Å and 3 Al at 2.40 Å, where Al had 4 C at 1.91 to 2.17 Å, and lies 0.3 Å off the site.", "At a charge of −2 the defect can capture a hole from the valence-band top, which frees 1.45 eV. The atoms then move, by 2.6 amu^½ Å in mass-weighted distance, and give 0.50 eV to phonons, so the emission peaks at 0.95 eV. Of that relaxation, 0.18 eV is the correction for the cell's size, mostly for the ions' polarisation beyond it. The motion and its forces are only those within the cell. By the forces that set off that motion, the phonons' mean energy is 45 meV, and so the Huang–Rhys factor is 11. That makes the band 0.35 eV wide at half its height in the cold, and 0.42 eV at 300 K. The two states' parabolas cross 0.45 eV up, which is the classical barrier to capture without light. Any error in HSE06's gap passes into these energies. Stiff modes rule the phonons' mean energy, so the Huang–Rhys factor is a lower bound. This isn't the light of a transition within Ni's own d or f shells, which wasn't calculated. In our tests in GaN, this method's emission peaks were 0.15 to 0.9 eV too low.", "Where Ni has a partly filled d or f shell, its levels are less sure, since r²SCAN misplaces such a shell. So near the conduction-band bottom, and at so high a charge, (−2/−3) may not lie in the gap at all, given the error of the correction for the cell's size.", "The level (−2/−3) lies so near the conduction-band bottom that the charge −3 may not be stable. Only the nearest neighbours are listed, so longer bonds may be left out."]}, "run_times": {"this_property": ["Our DFT code, r²SCAN single point (7 atoms, 121 k-points): 3 s on 4 vCPUs (AMD EPYC).", "Our DFT code, HSE06 single point with band energies (7 atoms, 121 k-points, bands at 3 k-points): 17 s on 16 vCPUs (AMD EPYC).", "Our DFT code, r²SCAN single point with band energies (7 atoms, 432 k-points, bands at 4 k-points): 2 s on 4 vCPUs (AMD EPYC).", "Our DFT code, r²SCAN DFPT Γ-point phonons, permittivity and Born charges with their ground state (7 atoms, 256 k-points, 256-point k-mesh for the field's response in a reduced basis): 94 s on 16 vCPUs (Intel Xeon).", "pydefect, finite-size charge corrections, 25 runs: 2 to 3 s each on 4 vCPUs, summing to 60 s.", "Its runs, timed or not, include those on the perfect crystal, and any on an element, but not those behind its hull of competing phases."]}}